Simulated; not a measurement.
{"formula": "Sr2AgO3", "space_group": "Immm", "property": "plasma frequency and Fermi velocity", "method": {"name": "r²SCAN", "program": "The DFT code and BoltzTraP2 26.3.1", "known_error": "In our tests on 28 metals, its plasma frequencies missed the measured ones by 13% in the median and were mostly too high, most of all in the magnets Fe and FeSn, at 1.7 and 2.6 times the measured."}, "notes": ["BoltzTraP2 interpolated the bands from 941 irreducible k-points. The sums over the Fermi surface are at 300 K, without spin–orbit coupling. The plasma frequency is Drude's, unscreened. All electrons are taken to have one mean free path λ, which isn't calculated. Correlations that make electrons heavier are left out."], "caution": "Some of these results are doubtful; see the notes after them.", "values": {"plasma_frequency_eV": 2.72, "rms_fermi_velocity_1e5_m_per_s": 6.57, "resistivity_times_mean_free_path_1e-16_ohm_m2": 43.6, "lowest_plasma_frequency_eV": 0.15, "highest_plasma_frequency_eV": 4.69, "resistivity_times_mean_free_path_along_best_axis_1e-16_ohm_m2": 14.6, "resistivity_times_mean_free_path_along_worst_axis_1e-16_ohm_m2": null}, "structure": {"cell": {"a": 3.466, "b": 4.157, "c": 13.043}, "sites": [["Ag", "2a", 0, 0, 0], ["Sr", "4i", 0, 0, 0.3511], ["O", "2d", 0.5, 0, 0.5], ["O", "4i", 0, 0, 0.1634]], "relaxed_in": "r²SCAN", "starting_structure": "a calculated one, made by putting other elements into a structure from the Materials Project or the Crystallography Open Database and relaxing it with the learned potential PET-OMat"}, "ground_state": {"method": "r²SCAN", "program": "dft", "energy_above_hull_meV_per_atom": 0, "magnetic_order": "none"}, "notes_on_the_results": {"notes": ["The plasma frequency is 4.69 eV along b, 0.32 along c and 0.15 along a, with a root mean square of 2.72. On their own k-mesh, these sums have 0.10 states per eV and atom at the Fermi level.", "The resistivity times λ is 14.6 × 10⁻¹⁶ Ω m² along b, 3100 along c and 14000 along a, with a harmonic mean of 43.6. A product of over 999 isn't given as a value, since it is only rough, and the k-mesh's noise can make it far too low.", "A plasma frequency under 0.2 eV may be mostly the k-mesh's noise.", "Its free electrons move almost only along one direction. Such a metal often opens a gap by a Peierls distortion, which needs a larger cell or less symmetry than the relaxation allows.", "The remaining notes are on the crystal's structure and ground state.", "By the formula's charges, there are holes on its Ag or its anions, which r²SCAN may spread too far. So the real crystal may have moments or a gap, as most other salts with such holes do in our calculations."]}, "run_times": {"this_property": ["r²SCAN single point with band energies, 3 runs (6 atoms, 480 k-points): from 16 s (bands at 145 k-points) to 22 s (bands at 320 k-points) on 4 vCPUs (AMD EPYC), summing to 57 s.", "r²SCAN single point with band energies, 2 runs (6 atoms, 480 k-points): 11 s (bands at 941 k-points) and 12 s (bands at 363 k-points) on 16 vCPUs (AMD EPYC).", "BoltzTraP2, band interpolation and Boltzmann transport, 3 runs (6 atoms, 1 band): from 2 s (363 irreducible k-points) to 6 s (941 irreducible k-points) on 4 vCPUs (AMD EPYC), summing to 11 s.", "Together these used 11 vCPU-minutes."]}}